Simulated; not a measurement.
{"material": "Na(110) on TaN(10−11) (ε-TaN structure)", "family": "metal films on conducting carbides and nitrides", "design": {"metal": "Na(110)", "substrate": "epsilon-TaN(10-11)"}, "interface": "Na(110) on TaN(10−11) (ε-TaN structure)", "metal_structure": "bcc", "model": "A clean film on a clean face, at 0 K. It is strained to a common cell with at least six of its atoms to a layer, and never to a smaller one or a multiple of that, even where the two lattices match, so it usually meets the face at many different sites. The work of adhesion is the work to part them, or twice the metal's surface energy if that is less. The contact angle follows from it by the Young–Dupré equation.", "method": "r²SCAN+rVV10 with PAW at 450 eV, in the DFT code. The learned potential PET-MAD searched for the face's reconstruction and the film's placing, and DFT relaxed the lowest that it found, with the ceramic's lower half held and the film's outer layers rigid. There is no dipole correction. Each material's crystal and surface energy, and an insulator's band edges, were calculated once beforehand, and aren't among this design's timed runs.", "check_against_measurements": {"summary": "The work of adhesion was compared with published wetting, mostly read at second hand (Samsonov 1980, Xiao 1996, Nicholas 1998, Frage 2002, and others). Nearly all is of liquid drops, whose works were divided by 0.78, the median ratio of the liquids' measured tensions to the calculated surface energies. Only six pairs on these crystals were scored, too few for a verdict. Changes between Ag, Cu, Co and Ni on TiN were 0.89 J/m² off, against 1.68 for predicting none. The one change of substrate was 2.7 J/m² off, against a single doubtful angle for Co on ZrN, so the least change is supported only for a change of metal. On TiN and TiC, Ag, Cu, Co and Sn came out 0.5 to 1.2 J/m² too high. Pairs that reacted in the laboratory or were disputed were left out, though some are allowed here, such as Co on TiC. The angle was not scored, and the height is unchecked. Those six are all on the rock salt structure. Two that were found later, Cu on Mo₂C and Ag on Ti₂SnC, were missed by 0.1 and 0.2 J/m². The second was calculated to wet fully, so its value is just twice silver's surface energy. The other structures are unchecked, as are films of Sb, Bi and compounds.", "properties": {"work of adhesion": {"bar": "missed, with an error in a change of 1.30 J/m² where at most 0.45 was allowed, on 4 independent changes where 8 were needed", "least_change_taken_as_resolved": "1.5 J/m²"}}}, "caution": "Some of these results are doubtful; see the notes after them.", "work_of_adhesion_J_per_m2": 0.53, "work_to_part_J_per_m2": 1.25, "work_to_part_before_sides_relax_J_per_m2": 1.43, "work_to_part_by_PET_MAD_J_per_m2": 1.04, "given_back_as_sides_relax_J_per_m2": {"film": 0.13, "ceramic": 0.06}, "contact_angle_degrees": 0, "metal_surface_energy_J_per_m2": 0.26, "ceramic_surface_energy_mean_of_both_faces_J_per_m2": 2.94, "first_layer_above_highest_ceramic_atom_angstrom": 1.78, "first_layer_to_nearest_ceramic_atom": {"Na–N": {"least_angstrom": 2.36, "mean_angstrom": 2.62, "film_atoms": 9, "film_atoms_near_the_least": 7, "near_means_within_angstrom": 0.35}, "Na–Ta": {"least_angstrom": 3.14, "mean_angstrom": 3.24, "film_atoms": 9, "film_atoms_near_the_least": 9, "near_means_within_angstrom": 0.35}}, "in_the_top_angstrom_of_a_cell_of_the_bare_face": "2 N and 2 Ta", "area_angstrom2": 111.1, "film_principal_strains": [-0.0001, -0.0149], "angle_as_laid_between_film_shortest_in_plane_bond_and_face_shortest_repeat_degrees": 29.4, "k_mesh": [4, 2, 1], "crystals": ["TaN is indexed in P-62m, with a = 5.189 Å, c = 2.904 Å, as DFT relaxed it. It started from the Crystallography Open Database's entry 2106407, which PET-MAD relaxed first."], "structure_relaxed_by_PET_MAD": {"cell_angstrom": [[-3.682, -4.669, 0.0], [16.421, -9.338, 0.0], [0.0, 0.0, 31.049]], "elements": ["N", "N", "N", "N", "Ta", "Ta", "Ta", "Ta", "Ta", "Ta", "Ta", "Ta", "N", "N", "N", "N", "Ta", "Ta", "Ta", "Ta", "N", "N", "N", "N", "N", "N", "N", "N", "Ta", "Ta", "Ta", "Ta", "Ta", "Ta", "Ta", "Ta", "N", "N", "N", "N", "Ta", "Ta", "Ta", "Ta", "N", "N", "N", "N", "N", "N", "N", "N", "Ta", "Ta", "Ta", "Ta", "Ta", "Ta", "Ta", "Ta", "N", "N", "N", "N", "Ta", "Ta", "Ta", "Ta", "N", "N", "N", "N", "N", "N", "N", "N", "Ta", "Ta", "Ta", "Ta", "Ta", "Ta", "Ta", "Ta", "N", "N", "N", "N", "Ta", "Ta", "Ta", "Ta", "N", "N", "N", "N", "Na", "Na", "Na", "Na", "Na", "Na", "Na", "Na", "Na", "Na", "Na", "Na", "Na", "Na", "Na", "Na", "Na", "Na", "Na", "Na", "Na", "Na", "Na", "Na", "Na", "Na", "Na", "Na", "Na", "Na", "Na", "Na", "Na", "Na", "Na", "Na"], "positions_angstrom": [[4.383, -7.619, 5.5], [2.119, -2.95, 5.5], [12.594, -12.288, 5.5], [10.33, -7.619, 5.5], [8.444, -7.481, 6.058], [2.498, -7.481, 6.058], [0.234, -2.812, 6.058], [10.708, -12.15, 6.058], [5.288, -6.09, 6.386], [-0.659, -6.09, 6.386], [13.498, -10.759, 6.386], [7.552, -10.759, 6.386], [6.807, -8.893, 6.328], [4.543, -4.224, 6.328], [-1.403, -4.224, 6.328], [12.754, -8.893, 6.328], [4.743, -9.269, 6.712], [2.479, -4.6, 6.712], [-3.467, -4.6, 6.712], [10.69, -9.269, 6.712], [7.112, -6.317, 7.314], [1.165, -6.317, 7.314], [-1.099, -1.648, 7.314], [9.376, -10.986, 7.314], [9.025, -8.29, 7.854], [3.079, -8.29, 7.854], [0.815, -3.621, 7.854], [11.289, -12.959, 7.854], [6.928, -8.174, 8.384], [4.664, -3.505, 8.384], [-1.283, -3.505, 8.384], [12.874, -8.174, 8.384], [3.958, -6.717, 8.793], [1.694, -2.048, 8.793], [12.169, -11.386, 8.793], [9.905, -6.717, 8.793], [3.061, -4.896, 8.791], [-2.885, -4.896, 8.791], [11.272, -9.565, 8.791], [5.325, -9.565, 8.791], [6.933, -5.292, 9.193], [0.986, -5.292, 9.193], [15.143, -9.962, 9.193], [9.197, -9.962, 9.193], [5.734, -7.003, 9.752], [3.47, -2.334, 9.752], [13.944, -11.672, 9.752], [11.68, -7.003, 9.752], [7.602, -8.972, 10.293], [5.336, -4.306, 10.295], [-0.613, -4.308, 10.296], [13.547, -8.976, 10.286], [5.517, -8.858, 10.85], [3.249, -4.194, 10.85], [-2.7, -4.194, 10.854], [11.461, -8.857, 10.842], [8.467, -7.42, 11.273], [2.518, -7.424, 11.274], [0.245, -2.756, 11.28], [10.724, -12.092, 11.27], [7.605, -5.588, 11.258], [1.651, -5.594, 11.258], [-0.614, -0.921, 11.262], [9.866, -10.255, 11.244], [5.521, -5.978, 11.664], [-0.435, -5.983, 11.662], [13.724, -10.647, 11.657], [7.785, -10.643, 11.655], [4.315, -7.676, 12.195], [2.044, -3.022, 12.189], [12.518, -12.352, 12.191], [10.266, -7.671, 12.185], [3.937, -4.954, 12.741], [-2.02, -4.955, 12.751], [12.142, -9.618, 12.73], [6.212, -9.609, 12.747], [7.73, -4.91, 13.306], [1.769, -4.915, 13.308], [15.914, -9.593, 13.32], [9.983, -9.572, 13.286], [7.166, -8.054, 13.729], [4.872, -3.395, 13.721], [-1.09, -3.391, 13.727], [13.097, -8.055, 13.679], [6.168, -6.307, 13.745], [0.205, -6.313, 13.736], [14.346, -10.973, 13.748], [8.429, -10.978, 13.74], [4.027, -6.674, 14.007], [1.749, -2.019, 13.992], [12.219, -11.341, 13.98], [9.998, -6.664, 13.996], [8.946, -8.285, 14.624], [2.971, -8.273, 14.6], [0.683, -3.624, 14.646], [11.162, -12.932, 14.635], [5.522, -8.812, 16.46], [5.486, -12.178, 16.943], [8.9, -10.466, 16.088], [9.937, -14.271, 16.402], [13.171, -13.264, 16.372], [12.873, -16.464, 16.779], [16.572, -14.952, 16.106], [15.793, -18.418, 16.42], [2.549, -10.036, 16.134], [4.561, -6.764, 19.427], [4.229, -10.449, 19.701], [7.714, -9.51, 19.624], [7.686, -13.09, 19.543], [11.152, -11.954, 19.398], [10.932, -15.596, 19.676], [14.485, -14.553, 19.515], [14.18, -18.168, 19.741], [17.609, -17.079, 19.427], [6.228, -8.098, 22.572], [6.007, -11.729, 22.572], [9.468, -10.692, 22.572], [9.247, -14.323, 22.572], [12.708, -13.286, 22.572], [12.487, -16.917, 22.572], [15.948, -15.88, 22.572], [15.727, -19.511, 22.572], [2.767, -9.135, 22.572], [4.608, -6.801, 25.549], [4.387, -10.432, 25.549], [7.848, -9.395, 25.549], [7.627, -13.026, 25.549], [11.088, -11.989, 25.549], [10.867, -15.62, 25.549], [14.328, -14.583, 25.549], [14.107, -18.214, 25.549], [17.568, -17.176, 25.549]]}, "structure_relaxed_by_DFT": {"cell_angstrom": [[-3.682, -4.669, 0.0], [16.421, -9.338, 0.0], [0.0, 0.0, 31.049]], "elements": ["N", "N", "N", "N", "Ta", "Ta", "Ta", "Ta", "Ta", "Ta", "Ta", "Ta", "N", "N", "N", "N", "Ta", "Ta", "Ta", "Ta", "N", "N", "N", "N", "N", "N", "N", "N", "Ta", "Ta", "Ta", "Ta", "Ta", "Ta", "Ta", "Ta", "N", "N", "N", "N", "Ta", "Ta", "Ta", "Ta", "N", "N", "N", "N", "N", "N", "N", "N", "Ta", "Ta", "Ta", "Ta", "Ta", "Ta", "Ta", "Ta", "N", "N", "N", "N", "Ta", "Ta", "Ta", "Ta", "N", "N", "N", "N", "N", "N", "N", "N", "Ta", "Ta", "Ta", "Ta", "Ta", "Ta", "Ta", "Ta", "N", "N", "N", "N", "Ta", "Ta", "Ta", "Ta", "N", "N", "N", "N", "Na", "Na", "Na", "Na", "Na", "Na", "Na", "Na", "Na", "Na", "Na", "Na", "Na", "Na", "Na", "Na", "Na", "Na", "Na", "Na", "Na", "Na", "Na", "Na", "Na", "Na", "Na", "Na", "Na", "Na", "Na", "Na", "Na", "Na", "Na", "Na"], "positions_angstrom": [[4.383, -7.619, 5.5], [2.119, -2.95, 5.5], [12.594, -12.288, 5.5], [10.33, -7.619, 5.5], [8.444, -7.481, 6.058], [2.498, -7.481, 6.058], [0.234, -2.812, 6.058], [10.708, -12.15, 6.058], [5.288, -6.09, 6.386], [-0.659, -6.09, 6.386], [13.498, -10.759, 6.386], [7.552, -10.759, 6.386], [6.807, -8.893, 6.328], [4.543, -4.224, 6.328], [-1.403, -4.224, 6.328], [12.754, -8.893, 6.328], [4.743, -9.269, 6.712], [2.479, -4.6, 6.712], [-3.467, -4.6, 6.712], [10.69, -9.269, 6.712], [7.112, -6.317, 7.314], [1.165, -6.317, 7.314], [-1.099, -1.648, 7.314], [9.376, -10.986, 7.314], [9.025, -8.29, 7.854], [3.079, -8.29, 7.854], [0.815, -3.621, 7.854], [11.289, -12.959, 7.854], [6.928, -8.174, 8.384], [4.664, -3.505, 8.384], [-1.283, -3.505, 8.384], [12.874, -8.174, 8.384], [3.958, -6.717, 8.793], [1.694, -2.048, 8.793], [12.169, -11.386, 8.793], [9.905, -6.717, 8.793], [3.061, -4.896, 8.791], [-2.885, -4.896, 8.791], [11.272, -9.565, 8.791], [5.325, -9.565, 8.791], [6.933, -5.292, 9.193], [0.986, -5.292, 9.193], [15.143, -9.962, 9.193], [9.197, -9.962, 9.193], [5.734, -7.003, 9.752], [3.47, -2.334, 9.752], [13.944, -11.672, 9.752], [11.68, -7.003, 9.752], [7.6, -8.98, 10.278], [5.335, -4.312, 10.279], [-0.615, -4.315, 10.279], [13.543, -8.985, 10.271], [5.519, -8.862, 10.836], [3.251, -4.196, 10.835], [-2.698, -4.199, 10.836], [11.46, -8.863, 10.824], [8.485, -7.414, 11.235], [2.537, -7.416, 11.238], [0.268, -2.752, 11.239], [10.746, -12.088, 11.226], [7.598, -5.584, 11.226], [1.645, -5.589, 11.225], [-0.619, -0.921, 11.228], [9.859, -10.254, 11.218], [5.514, -5.978, 11.654], [-0.438, -5.982, 11.653], [13.719, -10.653, 11.646], [7.781, -10.647, 11.648], [4.321, -7.695, 12.176], [2.049, -3.034, 12.174], [12.522, -12.375, 12.169], [10.27, -7.695, 12.167], [3.934, -4.971, 12.712], [-2.021, -4.976, 12.723], [12.14, -9.646, 12.698], [6.211, -9.632, 12.721], [7.748, -4.92, 13.288], [1.788, -4.928, 13.289], [15.935, -9.607, 13.3], [10.012, -9.586, 13.273], [7.161, -8.055, 13.668], [4.881, -3.401, 13.662], [-1.081, -3.396, 13.663], [13.095, -8.072, 13.618], [6.17, -6.31, 13.675], [0.206, -6.316, 13.678], [14.355, -10.987, 13.663], [8.435, -10.99, 13.674], [3.997, -6.698, 14.006], [1.731, -2.043, 13.993], [12.191, -11.381, 13.977], [9.967, -6.696, 13.987], [8.942, -8.332, 14.582], [2.986, -8.329, 14.56], [0.703, -3.673, 14.606], [11.169, -13.002, 14.587], [5.415, -8.78, 16.429], [5.423, -12.183, 16.895], [8.857, -10.479, 16.053], [9.974, -14.241, 16.395], [13.186, -13.324, 16.368], [12.814, -16.542, 16.731], [16.63, -15.007, 16.08], [15.773, -18.414, 16.411], [2.532, -10.055, 16.108], [4.556, -6.72, 19.308], [4.24, -10.436, 19.676], [7.712, -9.495, 19.558], [7.695, -13.064, 19.466], [11.153, -11.928, 19.278], [10.929, -15.59, 19.626], [14.503, -14.589, 19.407], [14.189, -18.166, 19.709], [17.619, -17.077, 19.333], [6.229, -8.099, 22.579], [6.008, -11.73, 22.579], [9.469, -10.693, 22.579], [9.248, -14.324, 22.579], [12.709, -13.286, 22.579], [12.488, -16.918, 22.579], [15.949, -15.88, 22.579], [15.727, -19.512, 22.579], [2.768, -9.136, 22.579], [4.609, -6.802, 25.555], [4.388, -10.433, 25.555], [7.849, -9.396, 25.555], [7.628, -13.027, 25.555], [11.089, -11.99, 25.555], [10.868, -15.621, 25.555], [14.329, -14.584, 25.555], [14.108, -18.215, 25.555], [17.569, -17.177, 25.555]]}, "work_of_adhesion_is_capped": "The calculated work to part is larger than the metal's own work of cohesion, so the work of adhesion is the latter. The work to part is the interface's, and a margin of under about 0.1 J/m² doesn't settle which would break first.", "notes_on_the_results": {"warnings": ["The first layer's atoms have moved sideways against one another by 0.8 Å in rms, so that layer has turned or rearranged under the rest of the film, and the results are for that structure. In PET-MAD this placing takes 1.04 J/m² to part, against a median of 1.03 for all 16."]}, "run_times": ["search of a film's placings with PET-MAD (132 atoms): 141 s on 16 vCPUs (AMD EPYC).", "r²SCAN+rVV10 relaxation of a slab, 5 runs (36 to 132 atoms): 35 to 261 s each on 16 vCPUs (AMD EPYC, Intel Xeon)."]}